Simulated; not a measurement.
{"formula": "CsGdS2", "space_group": "P6_3/mmc", "property": "magnetic ordering temperature, exchange couplings and magnons", "method": {"name": "r²SCAN+rVV10 fit to collinear orders' energies, with a classical Monte Carlo", "program": "The DFT code and UppASD 6.0.2", "known_error": "Our tests had too few crystals with such spins to give its error."}, "notes": ["These values belong to the calculated collinear order, which may well not be the real one, and another order would have others.", "The couplings are from the energies of collinear orders, with the relaxed crystal held. 11 runs were made, in cells of up to 32 atoms. The k-meshes have 12 to 72 points.", "The model leaves out anisotropy, which can hold a collinear order against a small gain.", "The Curie–Weiss temperature is much rougher than an ordering temperature, and can have the wrong sign where couplings compete.", "A coupling's neighbours are the number of such pairs that an atom of its first site has, on average.", "With the same couplings, quantum spins S would have mean-field and Curie–Weiss temperatures (S + 1)/S times as large as these classical ones.", "The model leaves out the spins' dipolar energy, which matters where they order at a few kelvin.", "The remaining notes are on the crystal's structure and ground state.", "The gap in r²SCAN+rVV10 is typically 20 to 30% too narrow, by our tests.", "r²SCAN+rVV10 can choose the wrong magnetic order, or give one to a crystal that really has none."], "caution": "Some of these results are doubtful; see the notes after them.", "structure": {"cell": {"a": 4.104, "c": 16.028}, "sites": [["Cs", "2c", "1/3", "2/3", 0.25], ["Gd", "2a", 0, 0, 0], ["S", "4f", "1/3", "2/3", 0.5924]], "relaxed_in": "r²SCAN+rVV10", "starting_structure": "a measured one from the Crystallography Open Database"}, "values": {"neel_temperature_K": null, "mean_field_temperature_K": null, "curie_weiss_temperature_K": -12, "model_keeps_the_order": false, "magnon_bandwidth_meV": null, "mean_spins_with_what_they_induce_μB": {"Gd": 7.0}, "chief_couplings": [{"pair": "Gd–Gd", "distance_Å": 4.1, "neighbours": 6, "spins": "67% opposed", "J_meV": -0.5}, {"pair": "Gd–Gd", "distance_Å": 8.21, "neighbours": 6, "spins": "parallel", "J_meV": -0.01}]}, "ground_state": {"method": "r²SCAN+rVV10", "program": "dft", "energy_above_hull_meV_per_atom": 0, "magnetic_order": "antiferromagnetic"}, "notes_on_the_results": {"notes": ["They are fitted to E = −Σ J e·e over pairs of unit vectors, so a positive J favours parallel spins. There are 4 couplings, out to 8.2 Å, which take in those of longer bonds. Of the couplings, 2 are too small to tell from none, and taken as none. The fit misses the energies by 0.01 meV per spin, where those energies span 2.0 meV per spin.", "All of one atom's couplings add up to: Gd +0.93 meV. In such a sum each counts as positive where it favours this order. In the model, parallel spins lie 2.0 meV per spin above this order, with the structure held.", "Cooled in UppASD, the model ends in a spiral or canted state, 0.30 meV per spin below this order. That gain is 39.1% of the cooled state's energy. In that state the Gd–Gd pairs at 4.10 Å that are parallel in this order have a mean cosine of −0.50, and the Gd–Gd pairs at 4.10 Å that are opposed in this order have a mean cosine of −0.50.", "In a classical Monte Carlo (UppASD) the cooled state orders at 1.9 K, against 5.9 K in mean field. Since that state isn't the collinear order that was calculated, neither of its temperatures is given as a value. In one direction its order has next to no stiffness, since its layers or chains are hardly coupled or since couplings cancel, and a lone layer or chain of such spins never quite orders. So the Monte Carlo's figure is only an estimate: the temperature at which the order spreads across the finite sample that was simulated, or across one of its layers. Whether and where the real crystal orders would depend on its anisotropy and on quantum fluctuations, which are left out."]}, "run_times": {"this_property": ["r²SCAN+rVV10 single point, 5 runs (spin-polarised): from 10 s (8 atoms, 72 k-points) to 21 s (16 atoms, 24 k-points) on 4 vCPUs (AMD EPYC), summing to 73 s.", "r²SCAN+rVV10 single point, 6 runs (32 atoms, 12 k-points, spin-polarised): 15 to 24 s each on 16 vCPUs, summing to 1.8 min.", "UppASD, classical Heisenberg Monte Carlo temperature scan with the model's ground state (4 spins and 24 couplings per cell, supercells of some thousands of spins): 38 s on 16 vCPUs (AMD EPYC).", "Together these used 43 vCPU-minutes."]}}